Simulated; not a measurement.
{"formula": "KLiZnP2O7", "space_group": "Pmc2_1", "property": "surface energy and band edges", "of": {"face": "(2 1 0)", "termination": "LiO2 (out of Li2O3), with half a plane of K2O2 at 0.27 Å, half a plane of Li at 0.38 Å, O (out of 3 O) at 0.48 Å and 2 O at 0.92 Å beneath it as cut"}, "method": {"name": "r²SCAN on a slab", "program": "dft"}, "notes": ["The cut isn't flat, but goes round some atoms.", "The slab is bare and stoichiometric. A learned potential (PET-OMat) chose its cut and starting positions, from which r²SCAN relaxed it, with its middle held.", "The remaining notes are on the crystal's structure and ground state.", "The gap in r²SCAN is typically 20 to 30% too narrow, by our tests."], "caution": "Some of these results are doubtful; see the notes after them.", "structure": {"cell": {"a": 12.424, "b": 5.054, "c": 10.24}, "sites": [["K", "2a", 0, 0.0097, 0], ["K", "2b", 0.5, 0.5075, 0.2757], ["Li", "4c", 0.2509, 0.4632, 0.9868], ["Zn", "4c", 0.2493, 0.0387, 0.2835], ["P", "4c", 0.1174, 0.4733, 0.7304], ["P", "4c", 0.3825, 0.0307, 0.5359], ["O", "2a", 0, 0.4493, 0.2879], ["O", "2b", 0.5, 0.0592, 0.9835], ["O", "4c", 0.1245, 0.172, 0.7423], ["O", "4c", 0.1265, 0.4252, 0.0934], ["O", "4c", 0.1951, 0.391, 0.3256], ["O", "4c", 0.3057, 0.1173, 0.9443], ["O", "4c", 0.3747, 0.078, 0.1749], ["O", "4c", 0.3735, 0.3259, 0.5269]], "relaxed_in": "r²SCAN", "starting_structure": "a calculated one from the Materials Project", "slab": {"atoms": 144, "thickness_A": 11.8, "surface_cell": {"a": 10.24, "b": 16.02, "gamma": 90.0}}}, "values": {"surface_energy_J_per_m2": null, "ionisation_energy_eV": null, "electron_affinity_eV": null}, "ground_state": {"method": "r²SCAN", "program": "dft", "energy_above_hull_meV_per_atom": 0, "magnetic_order": "none"}, "notes_on_the_results": {"notes": ["More than 3.5 Å below the face, neighbouring atoms move 0.5 Å against each other as the slab relaxes, so it may no longer be a piece of this crystal. So its figures are unreliable, and none is given as a value.", "The cut breaks 12.2 K–O (2.86 to 3.52 Å), 2.4 Li–O (1.90 to 1.93 Å), 2.4 Zn–O (1.93 to 1.95 Å) and 1.2 P–O (1.62 Å) bonds per nm², besides 1.2 K–O (3.57 Å) contacts, for the two new faces together."], "on_the_method": {"known_error": "None applies, since it gives no value."}}, "run_times": {"this_property": ["The learned potential PET-OMat, first guess at the structure, which DFT may not use (48 atoms): 11 s on 4 vCPUs (Intel Xeon).", "The learned potential PET-OMat, screening and relaxations of candidate slabs, 9 runs: from 9 s (at most 128 atoms) to 20 min (at most 200 atoms, 8 faces) on 16 vCPUs, summing to 63 min.", "r²SCAN single point, 17 runs: from 13 s (48 atoms, 28 k-points) to 20 min (192 atoms, 30 k-points, cell with vacuum) on 16 vCPUs, summing to 50 min.", "r²SCAN single point, 4 runs (48 atoms): from 50 s to 2.0 min (both of those: 24 k-points) on 4 vCPUs (Intel Xeon), summing to 4.6 min.", "r²SCAN relaxation in a fixed cell, 7 runs (cell with vacuum): from 57 s (144 atoms, 2 k-points, 10 steps) to 10 min (240 atoms, 4 k-points, 13 steps) on 16 vCPUs, summing to 28 min.", "r²SCAN single point with band energies, 3 runs (4 k-points, bands at 12 k-points, cell with vacuum): from 2.8 min (192 atoms) to 12 min (240 atoms) on 16 vCPUs, summing to 20 min.", "r²SCAN single point with band energies, 2 runs (48 atoms, bands at 1 k-point): 29 s (8 k-points) and 37 s (12 k-points) on 4 vCPUs (Intel Xeon).", "HSE06 single point with band energies (48 atoms, 8 k-points, bands at 1 k-point): 19 s on 16 vCPUs (AMD EPYC).", "HSE06 single point (144 atoms, 2 k-points, cell with vacuum): 4.2 min on 16 vCPUs (Intel Xeon).", "Together these used 45 vCPU-hours.", "These runs were for 7 cuts of its faces together."]}}